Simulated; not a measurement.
{"conductor": "CoAl (CsCl type)", "space_group": "Pm-3m (221)", "shape": "a free-standing (111) film with both faces ending in Al", "atoms_in_the_bare_cut's_repeat": "Al12Co11", "nominal_thickness_nm_at_PBEsol's_lattice": 1.87, "series": ["The (111) films of CoAl (CsCl type) with both faces ending in Al", "Conductors' bare films of about 1.8 nm in thickness"], "about": "The ballistic conductance counts the channels that are open along the current, with the atoms at rest. It's the most that this perfect periodic structure could pass, with ideal contacts, and isn't a resistivity: a real line conducts far less once it's longer than a mean free path, and roughness can scatter its surface's states most.", "method": "Plane-wave PAW DFT in VASP, in PBEsol, r²SCAN and RPBE, at 450 eV, with the datasets Al and Co, about 15 Å of vacuum and no dipole correction. The structure is PBEsol's, and in r²SCAN and RPBE it's scaled evenly to that method's own bulk volume, without being relaxed again. The self-consistent run, which gives the work function, has a Gaussian smearing of 0.06 eV, and k-points that span 60 Å or more. In its fixed potential we took the bands and their slopes at 427 k-points in PBEsol, on a mesh that is 2 times as fine near the Fermi level. Our own script then continued each level linearly across its cell of that mesh, found the chemical potential at 300 K, and averaged the number of open channels over the electrons' energies. The bulk's values are calculated likewise, along the same direction. The nominal thickness is that of a layer that holds the conductor's atoms at the bulk's mean volume for an atom. The excess energy is at 0 K, over as much of the bulk crystal as its atoms make, with the rest as Al metal. That is a lower bound, as the conductor may form a richer compound before it can stand beside that element. 1 fΩ m² is 10⁻¹⁵ Ω m², and one quantum is 77.5 µS.", "structure_found_by": "It's a flat cut through the crystal. It keeps PBEsol's bulk lattice along its plane, in the shortest repeat. PBEsol relaxed all its atoms, both as cut and from a shaken start with no symmetry. The shaken one ended no lower, to within 8 meV, so PBEsol then relaxed the other. Longer repeats and other packings weren't searched, so it needn't be the lowest form, and a real film might reconstruct or break up. PBEsol's relaxation has 0.1 eV of smearing, and k-points that span 40 Å or more. With those it also tried a start with parallel moments and one with mixed signs. No moment of 0.1 μB stayed that lowers the cell by 3 meV, so the final runs start with no spin.", "tests": "Our sums gave free electrons' exact conductance within 1% in one, two and three dimensions, but they can miscount at a node or a small gap, usually upwards, unless the mesh there is very fine. Several metals' bulk conductances are within about 1% of those that a second code, our DFT code, gave by another method, and CoSi's and CuAl2's within 3%. A finer mesh moved most tested bulks' by at most about 1%. In seven films, of Cu, Ru, Mo, NiAl, MoP, CoSi and NbAs, a cutoff of 600 eV, 5 Å more vacuum, denser k-points or a finer mesh for the bands moved r²SCAN's conductance by at most 1.1%, its excess energy by 0.4% and its work function by 0.03 eV (0.7%). ", "lab_check": "The conductance hasn't been checked against measurements. The work functions missed our check, on 24 clean faces of ten elements, in films of 1.5 nm or more, against Derry, Kern and Worth's recommended values (as arXiv:1902.07811 quotes them). On average r²SCAN's were 0.28 eV (5.9%) off, PBEsol's 0.20 eV (4.2%) and RPBE's 0.41 eV (8.7%), mostly too low, where our mark was 5%. Their changes between faces were 38 to 43% off, against a mark of 35%, though about 89% had the right sign.", "results": {"PBEsol": {"ballistic_conductance_along": {"[10-1]": {"in_quanta_of_2e2_over_h_per_nm_of_width": 11.3, "per_area_of_the_cross_section_per_fOhm_m2": 0.465, "the_bulk's_per_fOhm_m2": 0.436, "over_the_bulk's": 1.07, "quanta_with_the_chemical_potential_shifted_by_eV": {"-0.2": 11.9, "-0.1": 11.6, "+0.1": 11.5, "+0.2": 10.7}, "conductivity_over_the_bulk's_if_all_states_had_one_lifetime": 0.84}, "[1-21]": {"in_quanta_of_2e2_over_h_per_nm_of_width": 11.4, "per_area_of_the_cross_section_per_fOhm_m2": 0.469, "the_bulk's_per_fOhm_m2": 0.447, "over_the_bulk's": 1.05, "quanta_with_the_chemical_potential_shifted_by_eV": {"-0.2": 11.8, "-0.1": 11.4, "+0.1": 11.6, "+0.2": 10.7}, "conductivity_over_the_bulk's_if_all_states_had_one_lifetime": 0.84}}, "density_of_states_at_the_chemical_potential_per_eV_and_atom_of_the_conductor": 0.382, "the_bulk's_density_of_states": 0.343, "work_function_eV": 4.63, "excess_energy_eV_per_atom": 0.148, "excess_energy_per_nominal_surface_J_m2": 1.97}, "r²SCAN": {"lengths_scaled_by": 0.9994, "ballistic_conductance_along": {"[10-1]": {"in_quanta_of_2e2_over_h_per_nm_of_width": 10.6, "per_area_of_the_cross_section_per_fOhm_m2": 0.44, "the_bulk's_per_fOhm_m2": 0.379, "over_the_bulk's": 1.16, "quanta_with_the_chemical_potential_shifted_by_eV": {"-0.2": 12.2, "-0.1": 12.7, "+0.1": 10.3, "+0.2": 9.72}, "conductivity_over_the_bulk's_if_all_states_had_one_lifetime": 0.817}, "[1-21]": {"in_quanta_of_2e2_over_h_per_nm_of_width": 10.5, "per_area_of_the_cross_section_per_fOhm_m2": 0.435, "the_bulk's_per_fOhm_m2": 0.387, "over_the_bulk's": 1.13, "quanta_with_the_chemical_potential_shifted_by_eV": {"-0.2": 11.9, "-0.1": 12.5, "+0.1": 10.2, "+0.2": 9.72}, "conductivity_over_the_bulk's_if_all_states_had_one_lifetime": 0.817}}, "density_of_states_at_the_chemical_potential_per_eV_and_atom_of_the_conductor": 0.413, "the_bulk's_density_of_states": 0.299, "work_function_eV": 4.72, "excess_energy_eV_per_atom": 0.153, "excess_energy_per_nominal_surface_J_m2": 2.05}, "RPBE": {"lengths_scaled_by": 1.0172, "ballistic_conductance_along": {"[10-1]": {"in_quanta_of_2e2_over_h_per_nm_of_width": 11.1, "per_area_of_the_cross_section_per_fOhm_m2": 0.449, "the_bulk's_per_fOhm_m2": 0.419, "over_the_bulk's": 1.07, "quanta_with_the_chemical_potential_shifted_by_eV": {"-0.2": 11.8, "-0.1": 11.6, "+0.1": 11.1, "+0.2": 10.4}, "conductivity_over_the_bulk's_if_all_states_had_one_lifetime": 0.836}, "[1-21]": {"in_quanta_of_2e2_over_h_per_nm_of_width": 11.1, "per_area_of_the_cross_section_per_fOhm_m2": 0.452, "the_bulk's_per_fOhm_m2": 0.429, "over_the_bulk's": 1.05, "quanta_with_the_chemical_potential_shifted_by_eV": {"-0.2": 11.7, "-0.1": 11.4, "+0.1": 11.3, "+0.2": 10.4}, "conductivity_over_the_bulk's_if_all_states_had_one_lifetime": 0.836}}, "density_of_states_at_the_chemical_potential_per_eV_and_atom_of_the_conductor": 0.424, "the_bulk's_density_of_states": 0.374, "work_function_eV": 4.5, "excess_energy_eV_per_atom": 0.128, "excess_energy_per_nominal_surface_J_m2": 1.65}}, "agreement_on_the_conductance_per_area": {"[10-1]": {"range_across_methods_as_percent_of_their_mean": 6, "it_is": "above the bulk's in every method"}, "[1-21]": {"range_across_methods_as_percent_of_their_mean": 7, "it_is": "above the bulk's in every method"}}, "inside_the_film": {"about": "In PBEsol. The shares of the conductance along [10-1] weigh each state by its projections on the atoms' spheres, which favour d orbitals.", "layers": 23, "spacings_of_the_top_layers_in_the_bulk_and_here_A": [[0.815, 0.885], [0.815, 0.647], [0.815, 0.939]], "percent_of_the_conductance_by_layer_from_the_top": [["Al", 1.4], ["Co", 15.3], ["Al", 0.6], ["Co", 7.6], ["Al", 0.3], ["Co", 6.9], ["Al", 0.3], ["Co", 7.0], ["Al", 0.3], ["Co", 6.7], ["Al", 0.2], ["Co", 6.4], ["Al", 0.2], ["Co", 6.7], ["Al", 0.3], ["Co", 7.0], ["Al", 0.3], ["Co", 6.9], ["Al", 0.3], ["Co", 7.6], ["Al", 0.6], ["Co", 15.3], ["Al", 1.4]]}, "structure_in_PBEsol": {"repeat_A": [[3.9926, 0.0, 0.0], [1.9963, 3.4577, 0.0]], "currents'_directions": {"[10-1]": [1.0, 0.0, 0.0], "[1-21]": [0.0, -1.0, 0.0]}, "atoms_A": [["Al", 3.993, 2.305, 7.49], ["Co", 0.0, 0.0, 8.375], ["Al", 1.996, 1.153, 9.021], ["Co", 3.993, 2.305, 9.961], ["Al", 0.0, 0.0, 10.74], ["Co", 1.996, 1.153, 11.565], ["Al", 3.993, 2.305, 12.368], ["Co", 0.0, 0.0, 13.197], ["Al", 1.996, 1.153, 13.997], ["Co", 3.993, 2.305, 14.822], ["Al", 0.0, 0.0, 15.633], ["Co", 1.996, 1.153, 16.45], ["Al", 3.993, 2.305, 17.267], ["Co", 0.0, 0.0, 18.078], ["Al", 1.996, 1.153, 18.903], ["Co", 3.993, 2.305, 19.703], ["Al", 0.0, 0.0, 20.532], ["Co", 1.996, 1.153, 21.335], ["Al", 3.993, 2.305, 22.16], ["Co", 0.0, 0.0, 22.939], ["Al", 1.996, 1.153, 23.879], ["Co", 3.993, 2.305, 24.525], ["Al", 0.0, 0.0, 25.41]]}, "run_times": ["PBEsol relaxation of a bulk crystal, in VASP, 3 runs (1 to 2 atoms): 5 to 7 s each on 16 vCPUs (AMD EPYC).", "PBEsol bands of a bulk crystal, in VASP (2 atoms): 82 s on 16 vCPUs (AMD EPYC).", "r²SCAN relaxation of a bulk crystal, in VASP, 4 runs (1 to 2 atoms): 12 to 30 s each on 16 vCPUs (AMD EPYC).", "r²SCAN bands of a bulk crystal, in VASP (2 atoms): 194 s on 16 vCPUs (AMD EPYC).", "RPBE relaxation of a bulk crystal, in VASP, 4 runs (1 to 2 atoms): 6 to 12 s each on 16 vCPUs (AMD EPYC).", "RPBE bands of a bulk crystal, in VASP (2 atoms): 70 s on 16 vCPUs (AMD EPYC).", "PBEsol relaxation of a film, in VASP, 3 runs (23 atoms): 216 to 775 s each on 16 vCPUs (AMD EPYC, Intel Xeon).", "PBEsol single point of a film, in VASP, 2 runs (23 atoms): 344 to 546 s each on 16 vCPUs (AMD EPYC).", "PBEsol bands of a film, in VASP (23 atoms): 3,027 s on 16 vCPUs (AMD EPYC).", "PBEsol single point of a bulk crystal, in VASP, 2 runs (1 to 2 atoms): 5 to 23 s each on 16 vCPUs (AMD EPYC).", "r²SCAN bands of a film, in VASP (23 atoms): 6,597 s on 16 vCPUs (AMD EPYC).", "r²SCAN single point of a bulk crystal, in VASP, 2 runs (1 to 2 atoms): 20 to 175 s each on 16 vCPUs (AMD EPYC, Intel Xeon).", "RPBE bands of a film, in VASP (23 atoms): 2,779 s on 16 vCPUs (AMD EPYC).", "RPBE single point of a bulk crystal, in VASP, 2 runs (1 to 2 atoms): 16 to 37 s each on 16 vCPUs (AMD EPYC, Intel Xeon)."]}